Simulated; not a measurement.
{"formula": "Ti2Nb", "space_group": "P2_1/m", "property": "magnetic ground state among collinear orders", "method": {"name": "r²SCAN", "program": "dft", "known_error": "On metals with no moment on V to Ni or in an f shell in our tests, it told rightly whether a magnet has a net moment or is an antiferromagnet in 4 of 7, gave moments to 7 of 18 that have no magnetic order, and made weak magnets' moments several times too large. Its competing phases and elements may have used any of our builds. Put on one zero, their energies agreed within 0.13 meV per atom in nine of ten, but about one magnetic run in fifty ended in another state."}, "notes": ["The moments are spins alone, and a site's is that within a sphere whose radius is about 0.4 of its atom's shortest bond.", "A label such as Ti1 counts that element's sites, in the structure's order.", "The polarisation is averaged over about 0.1 eV."], "caution": "Some of these results are doubtful; see the notes after them.", "structure": {"cell": {"a": 8.447, "b": 4.555, "c": 11.49, "beta": 107.91}, "sites": [["Ti", "2e", 0.0722, 0.25, 0.4668], ["Ti", "2e", 0.0776, 0.25, 0.9721], ["Ti", "2e", 0.4037, 0.25, 0.8664], ["Ti", "2e", 0.4092, 0.25, 0.36], ["Ti", "2e", 0.4072, 0.25, 0.614], ["Ti", "2e", 0.4144, 0.25, 0.1123], ["Ti", "2e", 0.7319, 0.25, 0.5564], ["Ti", "2e", 0.7341, 0.25, 0.8086], ["Nb", "2e", 0.0706, 0.25, 0.718], ["Nb", "2e", 0.0803, 0.25, 0.2246], ["Nb", "2e", 0.7443, 0.25, 0.0592], ["Nb", "2e", 0.7454, 0.25, 0.3119]], "relaxed_in": "r²SCAN", "starting_structure": "a calculated one from the Open Quantum Materials Database"}, "values": {"magnetic_order": "ferrimagnetic", "kind_of_order_is_decided_in_this_method": false, "net_moment_μB_per_formula_unit": 0.16, "magnetisation_T": 0.036, "site_moments_μB": {"Ti1": -0.37, "Ti2": 0.57, "Ti3": 0.07, "Ti4": 0.38, "Ti5": -0.15, "Ti6": 0.38, "Ti7": 0.16, "Ti8": -0.33, "Nb1": 0.22, "Nb2": -0.16, "Nb3": -0.17, "Nb4": -0.08}, "spin_polarisation_at_fermi_level_percent": 2, "list_of_orders": [{"order": "spins opposed in none of the Ti1–Ti1 pairs at 2.80 Å, none of the Ti2–Ti6 pairs at 2.81 Å, all of the Ti6–Ti8 pairs at 2.88 Å and all of the Ti2–Ti8 pairs at 2.93 Å (0.4 μB on only 5/8 of the Ti)", "energy_meV_per_magnetic_atom": 0}, {"order": "spins opposed in all of the Ti1–Ti1 pairs at 2.80 Å, none of the Ti2–Ti6 pairs at 2.81 Å, all of the Ti6–Ti8 pairs at 2.88 Å and all of the Ti2–Ti8 pairs at 2.93 Å (0.2 to 0.5 μB on only 5/8 of the Ti)", "energy_meV_per_magnetic_atom": 1.4}, {"order": "spins opposed in none of the Ti1–Ti1 pairs at 2.80 Å, half of the Ti2–Ti6 pairs at 2.81 Å, all of the Ti6–Ti8 pairs at 2.88 Å and half of the Ti2–Ti8 pairs at 2.93 Å (0.2 to 0.6 μB on only 69% of the Ti and 0.2 μB on only 1/4 of the Nb)", "energy_meV_per_magnetic_atom": 2.0}]}, "ground_state": {"method": "r²SCAN", "program": "dft", "energy_above_hull_meV_per_atom": 60}, "notes_on_the_results": {"notes": ["Another order lies about as low in the rougher runs, and the net moment is small, so the kind of order isn't decided.", "By their coarse meshes of k-points, the list's energies can be several meV off.", "Spins are parallel out to 2.86 Å, and opposed in all of the Ti6–Ti8 pairs at 2.88 Å and in all of the Ti2–Ti8 pairs at 2.93 Å. That leaves out the Ti atoms with smaller moments. DFT often gives a metal weak moments that the real one lacks, so this one's may not be real.", "This is the lowest state found from 53 collinear starts. The list's distances and energies, per magnetic atom, are from rougher runs with fewer k-points, on the structure relaxed from parallel spins. The order that ends lowest has none of Ti1–Ti1 at 2.80 Å, none of Ti2–Ti6 at 2.81 Å, all of Ti1–Ti7 at 2.87 Å, all of Ti6–Ti8 at 2.88 Å and all of Ti2–Ti8 at 2.93 Å opposed. Some spins of a parallel start turned over by themselves, so there is no relaxed parallel state to compare with. The list leaves out further states, from +2.2 up. The atoms that count as magnetic here are 5/8 of the Ti."]}}